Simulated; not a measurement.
{"formula": "Ba2NiPuO6", "space_group": "Fm-3m", "property": "magnetic ground state among collinear orders", "method": {"name": "r²SCAN+U (U = 2.4 eV on Ni)", "program": "dft", "known_error": "On oxides and halides with a U in our tests, it told rightly whether a magnet has a net moment or is an antiferromagnet in 158 of 184, missed measured ordered moments by 0.3 μB on average, and gave an order to 10 of 11 that really have none."}, "notes": ["The moments are spins alone, and a site's is that within a sphere whose radius is about 0.4 of its atom's shortest bond.", "The values with spin–orbit coupling rest on a further run, with no atom moved and the spins started along c. All the others leave it out. A small change in an actinide's spin doesn't show that the coupling matters little.", "A partly filled 5f shell has several states in r²SCAN, and a calculation can end in one that is up to 0.1 eV per atom above the lowest, with another gap and another ranking of the magnetic orders.", "The moments on plutonium are the spins alone, without the orbital moment, which opposes the spin and is usually as large or larger. The real moments on plutonium, and their order, may be quite different, or they may vanish.", "The fillings of the 5f orbitals in these states weren't compared, so some of the difference between them may not be a coupling of the spins.", "r²SCAN puts the filled 5f levels of plutonium too high and the empty ones too low, so the real gap may be much wider than r²SCAN's, as it was by 1.5 to 2 eV in our tests of three dioxides.", "With spin–orbit coupling a gap in r²SCAN+U is usually too narrow, so it needn't be nearer the real one than the gap without."], "caution": "Some of these results are doubtful; see the notes after them.", "values": {"magnetic_order": "ferromagnetic", "kind_of_order_is_decided_in_this_method": true, "net_moment_μB_per_formula_unit": 4.0, "magnetisation_T": 0.33, "site_moments_μB": {"Ni": 1.62, "Pu": 2.23, "O": -0.05}, "with_spin_orbit": {"sizes_of_spin_moments_μB": {"Ni": 1.63, "Pu": 2.05}, "net_spin_moment_μB_per_formula_unit": 3.87}, "without_it_on_the_same_k_points": {"sizes_of_spin_moments_μB": {"Ni": 1.62, "Pu": 2.23}, "net_spin_moment_μB_per_formula_unit": 4.0}, "list_of_orders_from_another_structure_or_filling": [{"order": "parallel spins", "energy_meV_per_magnetic_atom": 0}, {"order": "spins opposed in 1/3 of the Ni–Pu pairs at 4.15 Å and 2/3 of the Ni–Ni pairs at 5.85 Å", "energy_meV_per_magnetic_atom": 38}, {"order": "spins opposed in half of the Ni–Pu pairs at 4.15 Å and none of the Ni–Ni pairs at 5.85 Å", "energy_meV_per_magnetic_atom": 72}, {"order": "Ni opposed to Pu (spins opposed in all of the Ni–Pu pairs at 4.15 Å and none of the Ni–Ni pairs at 5.85 Å)", "energy_meV_per_magnetic_atom": 136}]}, "structure": {"cell": {"a": 8.291}, "sites": [["Ba", "8c", 0.25, 0.25, 0.25], ["Ni", "4a", 0, 0, 0], ["Pu", "4b", 0.5, 0.5, 0.5], ["O", "24e", 0.2506, 0, 0]], "relaxed_in": "r²SCAN+U (U = 2.4 eV on Ni)", "starting_structure": "a calculated one from the Alexandria database"}, "ground_state": {"method": "r²SCAN+U", "program": "dft", "energy_above_hull_meV_per_atom": 0}, "notes_on_the_results": {"notes": ["By their coarse meshes of k-points, the list's energies can be several meV off.", "The runs in the list of orders had another structure, spin state or filling of the orbitals than the ground state, so their energies don't measure the coupling of its spins.", "The pairs that O bridges at over 140° are Ni–O–Pu at 4.15 Å (180°).", "This is the lowest state found from 21 collinear starts. The list's distances and energies, per Ni or Pu atom, are from rougher runs with fewer k-points, on one structure close to the final one. With the two compared states relaxed and with the full k-points, the best other state lies 32 meV per Ni or Pu atom higher. The list leaves out further states, from +75 up.", "Parallel spins gain 150 meV per Ni or Pu atom on leaving the crystal's symmetry, under which the electrons share a degenerate level's orbitals equally. That comes from filling some of those orbitals rather than others, together with the distortion, and mostly from the filling if the atoms hardly move.", "A distortion to a lower symmetry strains the crystal by up to 0.4%, which is averaged out in the structure that is given."]}}